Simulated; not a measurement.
{"material": "amorphous Zr₈₁Sr₁₉ oxide", "nominal_atomic_percent": {"O": 64.41, "Sr": 6.76, "Zr": 28.83}, "how_its_cells_were_made": "The learned potential PET-MAD-S 1.6 cooled 6 melts of about 101 atoms (starting temperature 3700 to 4300 K) at 81 to 260 K/ps, with its pressure corrected to DFT's, to 45% of their starting temperature, and then to 300 K in a few ps. VASP, in r²SCAN+rVV10 without spin, then relaxed each glass's atoms and volume at 0 K. Springs kept the hot anions from pairing. So fast a quench leaves more disorder than a real glass has, and the composition may really crystallise or unmix.", "cell": "Number 4 of 6. One cell's values scatter about the glass's.", "atoms_in_the_cell": {"O": 64, "Sr": 6, "Zr": 29}, "structure": {"method": "A learned potential's quench, last relaxed in r²SCAN+rVV10 by our DFT code.", "cubic_cell_side_angstrom": 11.001, "positions_angstrom": {"O": [[1.61, 3.3, 1.41], [4.68, 3.97, 3.37], [5.24, 9.95, 4.36], [0.7, 7.55, 1.04], [8.57, 6.46, 8.59], [3.36, 6.74, 5.71], [7.52, 2.04, 7.51], [2.49, 5.26, 0.05], [3.29, 4.28, 6.15], [1.87, 9.83, 1.9], [0.88, 9.77, 4.19], [7.49, 1.16, 2.35], [9.12, 7.73, 0.22], [6.02, 4.51, 7.09], [8.1, 0.38, 5.29], [0.65, 7.05, 4.9], [2.05, 1.61, 8.88], [3.16, 6.99, 8.51], [0.8, 4.97, 6.81], [0.76, 2.21, 6.15], [5.57, 6.36, 9.21], [10.06, 2.77, 1.82], [5.89, 6.95, 6.51], [9.59, 4.16, 10.08], [3.07, 10.6, 5.44], [1.05, 3.88, 9.18], [10.02, 8.22, 3.43], [5.42, 0.62, 8.1], [9.08, 7.18, 6.06], [9.47, 9.99, 1.58], [6.63, 8.07, 0.98], [10.46, 1.06, 3.88], [1.45, 9.2, 10.1], [7.1, 5.32, 0.15], [0.28, 6.79, 9.3], [3.75, 8.06, 10.97], [5.84, 7.29, 3.57], [4.51, 10.02, 1.55], [5.82, 2.05, 5.33], [10.86, 4.5, 4.0], [6.73, 8.77, 9.22], [3.56, 1.9, 6.66], [4.28, 3.41, 0.57], [3.1, 1.15, 0.22], [3.37, 8.41, 3.47], [2.15, 1.29, 3.82], [2.29, 3.76, 3.86], [10.26, 10.3, 6.14], [10.03, 9.68, 9.07], [6.31, 3.14, 9.57], [4.58, 9.13, 7.06], [8.12, 1.34, 10.63], [8.15, 4.96, 4.99], [4.67, 1.18, 3.14], [8.74, 6.26, 2.59], [9.88, 1.59, 8.39], [8.94, 4.23, 7.52], [3.83, 10.1, 9.35], [2.15, 6.17, 2.95], [1.5, 10.5, 7.46], [10.95, 0.36, 10.96], [7.73, 9.61, 3.51], [4.74, 5.9, 1.36], [3.83, 3.94, 8.77]], "Sr": [[5.63, 1.26, 0.6], [9.17, 2.59, 5.76], [0.18, 8.26, 7.18], [10.43, 5.18, 1.05], [7.92, 10.6, 7.78], [6.71, 5.03, 2.88]], "Zr": [[4.79, 8.39, 8.94], [2.92, 10.19, 0.19], [7.51, 7.09, 10.13], [2.05, 7.03, 10.27], [3.62, 10.93, 7.46], [10.49, 5.09, 8.54], [4.84, 7.9, 1.86], [3.35, 10.56, 3.36], [3.2, 4.65, 2.07], [6.56, 0.43, 4.03], [8.35, 2.82, 9.21], [1.84, 5.43, 5.01], [5.34, 4.73, 10.44], [0.62, 2.69, 3.17], [1.23, 8.11, 3.0], [1.98, 3.21, 7.44], [4.79, 8.11, 5.14], [9.6, 10.21, 4.26], [3.94, 2.52, 4.52], [5.59, 2.5, 7.47], [9.23, 1.06, 1.23], [10.6, 9.17, 10.97], [2.49, 2.97, 10.51], [9.71, 6.25, 4.4], [8.31, 8.25, 2.14], [7.67, 5.81, 6.78], [4.33, 5.67, 7.29], [1.1, 0.27, 5.53], [0.27, 0.4, 8.95]]}}, "density": {"method": "The volume that VASP's r²SCAN+rVV10 gave after the learned potential's quench.", "known_error": "It was 4% from the measured density (root mean square) in 45 oxide glasses and dense films.", "g_per_cm3": 5.23}, "thermal_conductivity": {"method": "Calculated by the harmonic theory of Allen and Feldman, in r²SCAN+rVV10 without spin, by our plane-wave PAW DFT code. That relaxed the cell's atoms again at its volume, to 0.003 eV/Å, and found its force constants by perturbation theory, at 500 eV and Γ. They were interpolated to 4×4×4 wavevectors, with the long-ranged forces of the Born charges. A mode's diffusivity sums its couplings to the others by the heat flux, and we gave that sum's delta function a Gaussian's standard deviation of 1.1 meV, which is four spacings of the lower half of the modes. The modes have Bose–Einstein statistics, and the structure is frozen at every temperature. Anharmonicity, the long free paths of sound waves, any electrons' heat and a film's interfaces are left out.", "known_error": "It usually reads low, and it failed its check on films. For about 55 bulk oxide glasses at room temperature, it gave a median 0.8 of the measured value, and 0.65 to 1.1 for eight in ten. About a quarter of those were measured as diffusivities, which we multiplied by our own heat capacities. For 19 oxide and nitride films the median was 0.8 too, but that range was 0.5 to 1.6, and it predicted the changes between one laboratory's films no better than assuming none. In–Zn and In–Ga–Zn oxides read 0.45 to 0.75, and no oxide of Hf or Zr could be checked. Other temperatures are nearly unchecked, and the cold values can be much lower still, as Si₃N₄'s was at 100 K.", "at_300_k_w_per_m_k": 0.935, "along_x_y_and_z_at_300_k_w_per_m_k": [0.925, 0.923, 0.959], "by_temperature_w_per_m_k": {"100 K": 0.463, "150 K": 0.649, "200 K": 0.78, "250 K": 0.872, "300 K": 0.935, "400 K": 1.01, "500 K": 1.06, "600 K": 1.08}}, "dielectric_response": {"method": "Perturbation theory in r²SCAN+rVV10 by our DFT code, on a shifted 2×2×2 mesh, with the ions' part from the harmonic modes at Γ. One soft mode can dominate that part in a cell.", "known_error": "These weren't themselves checked against measurements. In 356 oxide cells both constants were a median 2% above those of a method in VASP, whose static constant erred by about 25% against measured oxides. That one was 1.6 to 1.8 times too high for five of nine films with much La or Zr, and only 0.4 to 0.6 of the four highest measured constants, those of Nb₂O₅, SrTa₂O₆, LaLuO₃ and a bismuth borate.", "electronic_dielectric_constant": 4.33, "static_dielectric_constant": 20.9, "mean_born_charges_e": {"O": -2.52, "Sr": 2.68, "Zr": 5.0}}, "notes_on_the_results": {"remarks": ["1 of the 6 melts showed Bragg peaks at first, and ended amorphous only when cooled again, faster."]}, "run_times": ["r²SCAN+rVV10 relaxation, perturbation theory with a field and Allen–Feldman sums in our DFT code (99 atoms): 580 s on 16 vCPUs (AMD EPYC)."]}